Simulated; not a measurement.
{"formula": "CaFe3O(PO4)3", "space_group": "P2_1/m", "property": "vacancy", "of": {"defect": "Ca vacancy", "charge": 0}, "method": {"name": "r²SCAN+U (U = 2.5 eV on Fe) supercell, relaxed in a fixed cell", "program": "dft", "known_error": ""}, "notes": ["It is in a ferrimagnetic supercell of 80 atoms that repeats every 9.9 Å.", "In the compound the chemical potential of Ca is at most its element's, and wherever it is lower, the vacancy costs less by as much.", "Only the neutral defect was calculated, though in a crystal with a gap a charged one may cost less.", "The remaining notes are on the crystal's structure and ground state.", "In our tests on oxides, the gap in r²SCAN with a U missed measured ones by 0.5 eV on average, and was about as often too wide as too narrow.", "r²SCAN+U can choose the wrong magnetic order, or give one to a crystal that really has none."], "caution": "The crystal's structure or ground state is in some doubt; see the notes after the results.", "values": {"formation_energy_with_its_atom_put_in_its_element_eV": 11.08, "element_as": "fcc Ca (space group Fm-3m)", "change_of_net_moment_muB": -2.0}, "structure": {"cell": {"a": 7.563, "b": 6.343, "c": 10.166, "beta": 99.98}, "sites": [["Ca", "2e", 0.3407, 0.25, 0.8043], ["Fe", "2a", 0, 0, 0], ["Fe", "2e", 0.3504, 0.25, 0.2016], ["Fe", "2e", 0.7862, 0.25, 0.436], ["P", "2e", 0.217, 0.25, 0.4895], ["P", "2e", 0.6824, 0.25, 0.1124], ["P", "2e", 0.7359, 0.25, 0.7613], ["O", "2e", 0.0257, 0.25, 0.4085], ["O", "2e", 0.1236, 0.25, 0.093], ["O", "2e", 0.3502, 0.25, 0.3938], ["O", "2e", 0.4928, 0.25, 0.0306], ["O", "2e", 0.6387, 0.25, 0.2562], ["O", "2e", 0.7874, 0.25, 0.6238], ["O", "2e", 0.9132, 0.25, 0.8669], ["O", "4f", 0.211, 0.549, 0.9055], ["O", "4f", 0.2479, 0.0606, 0.5865], ["O", "4f", 0.3797, 0.5616, 0.213]], "relaxed_in": "r²SCAN+U (U = 2.5 eV on Fe)", "starting_structure": "a measured one from the Crystallography Open Database"}, "ground_state": {"method": "r²SCAN+U", "program": "dft", "energy_above_hull_meV_per_atom": 0, "magnetic_order": "ferrimagnetic", "kind_of_order_is_decided_in_this_method": false}, "notes_on_the_results": {"notes": ["Relaxing moves the nearest atoms: 7 O by 0.05 to 0.30 Å outwards.", "The crystal's gap in r²SCAN+U is 2.34 eV, and the vacancy leaves 1.0 empty states in it, about 0.6 eV above the valence band, and 1.0 empty states about 0.2 eV above the valence band. Further empty levels lie down to about 0.3 eV under the conduction band.", "If Ca's charge in the crystal is +2, as was assumed, its vacancy leaves two holes. A U can hold them on single atoms, so relaxations were started with them on chosen atoms, and with none chosen. In the lowest, no single atom with a U takes up much of them. Of the three starts, two ended in that state. The start with none chosen ended with them on no single atom with a U, 0.06 eV higher. No start put a lone hole on a single anion. Other placements may be lower.", "A learned potential (PET-OMat) gave DFT its first guess, and found no other low minimum by pushing the atoms around this vacancy. Two further starting structures for DFT had a new bond between two of the vacancy's anions. Those gave no clearly lower form.", "The remaining notes are on the crystal's structure and ground state.", "The magnetic order is undecided, since the lowest states are too close to rank with confidence."]}, "run_times": {"this_property": ["The learned potential PET-OMat, relaxations of a supercell with a vacancy (79 atoms, 1 defect position): 2.4 min on 16 vCPUs (AMD EPYC).", "r²SCAN+U relaxation in a fixed cell, 11 runs (9 k-points, spin-polarised): from 69 s (80 atoms, 6 steps) to 5.9 min (79 atoms, 20 steps) on 16 vCPUs (AMD EPYC), summing to 39 min.", "r²SCAN+U single point, 3 runs (spin-polarised): from 12 s (40 atoms, 18 k-points) to 59 s (79 atoms, 18 k-points) on 16 vCPUs (AMD EPYC), summing to 90 s.", "Together these used 11 vCPU-hours.", "Its runs, timed or not, include those on the perfect crystal, but not any shared ones behind its element's energy."]}}